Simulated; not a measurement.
{"formula": "Na6TiCl8", "space_group": "R-3m", "property": "Bader charges", "method": {"name": "r²SCAN+U (U = 1.4 eV on Ti), with Bader's analysis of the density", "program": "our DFT code", "known_error": "In our tests on over 100 crystals, our DFT code's and VASP's mean charges of an element differed by 0.01 e in the median, and by about 0.3 e at most, in perchlorates, where our DFT code's match a calculation with all the electrons."}, "notes": ["A Bader charge is not an oxidation state: in a salt it's usually smaller, and in an alloy it also counts how the atoms share the space.", "Our own script averages the atoms' charges, and gives any maximum of the density on a bond between two like atoms of a non-metal or metalloid to those atoms.", "The remaining notes are on the crystal's structure and ground state.", "In our tests on five chlorides and bromides, the gap in r²SCAN with a U was up to 1.5 eV too narrow.", "r²SCAN+U can choose the wrong magnetic order, or give one to a crystal that really has none.", "With a U, an order of the d orbitals can distort a crystal far more than it really does."], "caution": "The crystal's structure or ground state is in some doubt; see the notes after the results.", "values": {"mean_charges_e": {"Na": 0.88, "Ti": 1.53, "Cl": -0.85}, "mean_basin_volumes_Å3": {"Na": 9.2, "Ti": 12.1, "Cl": 34.5}}, "structure": {"cell": {"a": 7.917, "c": 19.305}, "sites": [["Na", "9d", 0.5, 0, 0.5], ["Na", "9e", 0.5, 0, 0], ["Ti", "3a", 0, 0, 0], ["Cl", "6c", 0, 0, 0.2499], ["Cl", "18h", 0.1544, 0.8456, 0.077]], "relaxed_in": "r²SCAN+U (U = 1.4 eV on Ti)", "starting_structure": "a calculated one, made by putting other elements into a structure from the Materials Project or the Crystallography Open Database and relaxing it with the learned potential PET-OMat"}, "ground_state": {"method": "r²SCAN+U", "program": "our DFT code", "energy_above_hull_meV_per_atom": 0, "magnetic_order": "ferromagnetic", "kind_of_order_is_decided_in_this_method": false}, "notes_on_the_results": {"notes": ["The remaining notes are on the crystal's structure and ground state.", "The crystal's structure is within 0.1 Å of space group Fm-3m.", "The crystal's relaxation began in space group Fm-3m with 15 atoms in the primitive cell, and didn't keep that symmetry.", "The magnetic order is undecided, since the lowest states are too close to rank with confidence. The spins lie 7.9 Å or more apart and hardly couple, so they would be paramagnetic at all but the lowest temperatures.", "The gap depends on the order: in r²SCAN+U and on the same k-points, another state, with opposed spins and no net moment, has a gap that is 0.07 eV wider."]}, "run_times": {"this_property": ["Our DFT code, r²SCAN+U single point with Bader charges (15 atoms, 128 k-points, spin-polarised): 25 s on 16 vCPUs (Intel Xeon)."]}}